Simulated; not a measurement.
{"formula": "BaYb2CuO5", "space_group": "Pnma", "property": "a calculation that gave no result", "of": "relaxed structure and ground state", "method": {"name": "r²SCAN0", "program": "dft", "in_general": "The crystal is relaxed with density functional theory in a plane-wave PAW code, using r²SCAN0, a hybrid of r²SCAN with a quarter of exact exchange, with spin. DFT starts from a learned potential's guess (PET-MAD or PET-OMat) where that lies near the starting structure, and from the starting structure too where the guess goes far. A few collinear magnetic orders are tried wherever a moment survives, and the relaxation keeps the starting symmetry unless such an order lowers it. All this is at 0 K, for perfectly ordered crystals, without zero-point energy, spin–orbit coupling, a Hubbard U or long-range dispersion forces. Here r²SCAN relaxes each crystal first and searches its magnetic orders. r²SCAN0 then relaxes it again on a coarser k-mesh, and its energy is corrected to the usual mesh by the change that r²SCAN shows between the two. In HSE06, where we tested it, that leaves an error of about 2 meV per atom in an insulator, and up to 20 in a metal. Where both functionals give a crystal no moments and a gap of over 0.15 eV, and r²SCAN shows that the coarser mesh displaces its structure, that is corrected in the same way."}, "notes": ["Its times may leave out other runs that it had begun."], "structure": {"relaxed_in": null, "starting_structure": "a measured one from the Crystallography Open Database", "before_relaxation": {"space_group": "Pnma", "cell": {"a": 12.065, "b": 5.615, "c": 7.057}, "sites": [["Ba", "4c", 0.0952, 0.25, 0.0708], ["Yb", "4c", 0.2116, 0.25, 0.6176], ["Yb", "4c", 0.4262, 0.25, 0.8972], ["Cu", "4c", 0.3406, 0.25, 0.2874], ["O", "4c", 0.3989, 0.25, 0.5847], ["O", "8d", 0.0671, 0.5065, 0.6649], ["O", "8d", 0.2279, 0.0025, 0.3594]]}}, "notes_on_the_results": {"notes": ["The electrons lost their state as the crystal relaxed in r²SCAN0."]}, "run_times": {"this_calculation": ["The learned potential PET-MAD, first guess at the structure, which DFT may not use (36 atoms): 11 s on 4 vCPUs (Intel Xeon).", "r²SCAN single point, 52 runs (spin-polarised): from 60 s (36 atoms, 24 k-points, light settings) to 38 min (36 atoms, 80 k-points) on 16 vCPUs, summing to 7.0 h.", "r²SCAN single point (36 atoms, 24 k-points, light settings): 88 s on 4 vCPUs (Intel Xeon).", "r²SCAN single point, 6 runs (72 atoms, 12 k-points, spin-polarised, light settings): 8.6 to 19 min each on 32 vCPUs, summing to 83 min.", "r²SCAN relaxation, with its SCF unconverged (36 atoms, 105 k-points, spin-polarised): 5.6 min on 16 vCPUs (AMD EPYC).", "r²SCAN relaxation (36 atoms, 105 k-points, spin-polarised, 9 steps): 52 min on 32 vCPUs (Intel Xeon).", "r²SCAN single point, with its SCF unconverged, 7 runs (spin-polarised): from 4.3 min (72 atoms, 12 k-points, light settings) to 20 min (36 atoms, 80 k-points) on 16 vCPUs, summing to 68 min.", "r²SCAN0 single point, with its SCF unconverged, 2 runs (36 atoms, 16 k-points, spin-polarised): 2.8 to 5.5 min each on 32 vCPUs (AMD EPYC).", "PBEsol+U single point, 3 runs (36 atoms, 8 k-points, spin-polarised): 2.9 to 4.2 min each on 4 vCPUs (Intel Xeon), summing to 11 min.", "PBEsol+U single point (36 atoms, 8 k-points, spin-polarised): 6.6 min on 16 vCPUs (Intel Xeon).", "PBEsol+U search for the lowest filling of the orbitals, 2 runs (36 atoms, 8 k-points, spin-polarised, light settings): 2.2 to 6.5 min each on 4 vCPUs (Intel Xeon).", "r²SCAN0 single point, 3 runs (36 atoms, 16 k-points, spin-polarised): 13 to 50 min each on 32 vCPUs, summing to 87 min.", "r²SCAN0 relaxation (36 atoms, 16 k-points, spin-polarised, 6 steps): 3.8 h on 32 vCPUs (AMD EPYC).", "Together these used 380 vCPU-hours."]}}